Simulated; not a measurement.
{"formula": "TaPd2Au6", "space_group": "C2/m", "property": "plasma frequency and Fermi velocity", "method": {"name": "r²SCAN", "program": "The DFT code and BoltzTraP2 26.3.1", "known_error": "In our tests on 28 metals, its plasma frequencies missed the measured ones by 13% in the median and were mostly too high, most of all in the magnets Fe and FeSn, at 1.7 and 2.6 times the measured."}, "notes": ["BoltzTraP2 interpolated the bands from 396 irreducible k-points. The sums over the Fermi surface are at 300 K, without spin–orbit coupling. The plasma frequency is Drude's, unscreened. All electrons are taken to have one mean free path λ, which isn't calculated. Correlations that make electrons heavier are left out."], "values": {"plasma_frequency_eV": 3.65, "rms_fermi_velocity_1e5_m_per_s": 3.8, "resistivity_times_mean_free_path_1e-16_ohm_m2": 16.0, "lowest_plasma_frequency_eV": 3.5, "highest_plasma_frequency_eV": 3.8, "resistivity_times_mean_free_path_along_best_axis_1e-16_ohm_m2": 14.6, "resistivity_times_mean_free_path_along_worst_axis_1e-16_ohm_m2": 18.2}, "structure": {"cell": {"a": 12.548, "b": 3.942, "c": 6.484, "beta": 108.92}, "sites": [["Ta", "2a", 0, 0, 0], ["Pd", "4i", 0.4501, 0, 0.6792], ["Au", "4i", 0.1089, 0, 0.6738], ["Au", "4i", 0.2176, 0, 0.3354], ["Au", "4i", 0.3387, 0, 0.9929]], "relaxed_in": "r²SCAN", "starting_structure": "a calculated one from the Alexandria database"}, "ground_state": {"method": "r²SCAN", "program": "dft", "energy_above_hull_meV_per_atom": 53, "magnetic_order": "none"}, "notes_on_the_results": {"notes": ["The plasma frequency is 3.80 eV at 10° from [10−1], 3.66 along b and 3.50 at 26° from [101], with a root mean square of 3.65. On their own k-mesh, these sums have 0.59 states per eV and atom at the Fermi level.", "The resistivity times λ is 14.6 × 10⁻¹⁶ Ω m² along b, 15.5 at 11° from [10−1] and 18.2 at 26° from [101], with a harmonic mean of 16.0."]}, "run_times": {"this_property": ["r²SCAN single point with band energies, 3 runs (9 atoms, 300 k-points): from 11 s (bands at 144 k-points) to 22 s (bands at 396 k-points) on 16 vCPUs (AMD EPYC), summing to 51 s.", "BoltzTraP2, band interpolation and Boltzmann transport, 2 runs (9 atoms, 5 bands): 5 s (144 irreducible k-points) and 7 s (396 irreducible k-points) on 4 vCPUs (AMD EPYC).", "Together these used 14 vCPU-minutes."]}}